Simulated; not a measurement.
{"material": "amorphous Ge₄₄Te₃₂Se₂₄", "nominal_atomic_percent": {"Ge": 44.0, "Se": 24.0, "Te": 32.0}, "how_its_cells_were_made": "A learned potential (a NEP) cooled 6 melts of about 100 atoms (starting temperature 1200 K) at 0.7 to 2.1 K/ps, under 0.3 GPa, and another, PET-MAD, annealed them. VASP, in r²SCAN+rVV10 without spin, then relaxed each glass's atoms and volume at 0 K. The melts were cooled under a load, which was chosen to bring six trial glasses near their measured densities. So fast a quench leaves more disorder than a real glass has, and the composition may really crystallise or unmix.", "cells": 6, "density": {"method": "The volume that VASP's r²SCAN+rVV10 gave after the learned potential's quench.", "known_error": "It was about 4% under the measured density in 32 chalcogenide glasses and films.", "g_per_cm3": 5.14}, "thermal_conductivity": {"method": "Calculated by the harmonic theory of Allen and Feldman, in r²SCAN+rVV10 without spin, by our plane-wave PAW DFT code. That relaxed each cell's atoms again at its volume, to 0.003 eV/Å, and found its force constants by perturbation theory, at 300 eV and Γ. They were interpolated to 4×4×4 wavevectors, with the long-ranged forces of the Born charges. Those forces are left out in cell 2, where the filled and empty levels at that k-point, which may be a defect's, lie within 0.5 eV, and the levels there are smeared by 0.05 eV. A mode's diffusivity sums its couplings to the others by the heat flux, and we gave that sum's delta function a Gaussian's standard deviation of 0.35 to 0.36 meV, which is four spacings of the lower half of the modes. The modes have Bose–Einstein statistics, and the structure is frozen at every temperature. Anharmonicity, the long free paths of sound waves, any electrons' heat and a film's interfaces are left out.", "known_error": "It usually reads low, and it failed its check on changes. For about 35 chalcogenide glasses and films at room temperature, it gave a median of about 0.75 of the measured value, and 0.6 to 1.15 for eight in ten. Most bulk selenides read about 0.7, as did Ge₂Sb₂Te₅, the best-measured film, while one laboratory's films and two Te-rich glasses mostly read high. It followed the changes among bulk Ge–Ga–Se glasses, but among like tellurides it did worse than assuming none. Other temperatures are unchecked, and many such glasses soften or crystallise below 600 K.", "numerical_tests": "In tests on about ten chalcogenide cells, another k-point moved the value at 300 K by up to 4%, and the recommended 500 eV by about 1% at most. Leaving out the Born charges' forces lowered it by 2 to 6%. VASP's force constants, with our own sum, gave 7% more in one cell. Twice the atoms moved GeSe₂'s by −1 ± 3%.", "at_300_k_w_per_m_k": 0.171, "its_standard_error_over_the_cells": 0.004, "by_cell_at_300_k_w_per_m_k": {"1": 0.159, "2": 0.171, "3": 0.164, "4": 0.181, "5": 0.188, "6": 0.165}, "thermal_diffusivity_at_300_k_mm2_per_s": 0.127, "by_temperature_w_per_m_k": {"100 K": 0.157, "150 K": 0.165, "200 K": 0.169, "250 K": 0.17, "300 K": 0.171, "400 K": 0.172, "500 K": 0.173, "600 K": 0.173}}, "minimum_thermal_conductivity": {"method": "Cahill and Pohl's formula, for comparison, with the speeds of sound from Voigt's averages of VASP's r²SCAN+rVV10 elastic constants. For those a learned potential proposed how the ions follow a strain.", "known_error": "It reads high. For about 35 chalcogenides, the value at 300 K was a median 1.3 times the measured one, and 1.1 to 2.1 for eight in ten. Such cells' Young's moduli average about 14% under the measured ones, so the speeds are probably a little low.", "longitudinal_and_transverse_speeds_km_per_s": [2.56, 1.4], "at_300_k_w_per_m_k": 0.31, "at_high_temperature_w_per_m_k": 0.31}, "thermodynamics": {"method": "Our harmonic sums over the same r²SCAN+rVV10 modes of our DFT code, at constant volume.", "known_error": "They weren't checked against measurements. They leave out anharmonicity, expansion, the glass transition and the configurational entropy.", "heat_capacity_j_per_g_k": {"100 K": 0.204, "150 K": 0.236, "200 K": 0.25, "250 K": 0.257, "300 K": 0.262, "400 K": 0.266, "500 K": 0.268, "600 K": 0.269}, "vibrational_entropy_at_300_k_j_per_k_and_mole_of_atoms": 43.7, "zero_point_energy_mev_per_atom": 23.1}, "vibrations": {"method": "Our sums over the same harmonic r²SCAN+rVV10 modes and Allen–Feldman diffusivities of our DFT code, with the cells pooled. A participation ratio is 1 where all atoms share a mode's energy equally.", "known_error": "They weren't checked against measurements. In four cells of various glasses, VASP's wavenumbers agreed within about 5 cm⁻¹ (root mean square). So small a cell describes the lowest band poorly, and overstates a localised mode's participation ratio.", "columns": ["per cent of the modes", "their mean diffusivity in mm²/s", "per cent of the conductivity at 300 K", "their mean participation ratio at Γ", "per cent of the infrared intensity at Γ, by the Born charges of cells 1, 3, 4, 5 and 6"], "by_wavenumber_per_cm": {"0 to 20": [2.0, 0.54, 9.0, 0.29, 0.7], "20 to 40": [8.6, 0.318, 22.2, 0.44, 3.1], "40 to 60": [12.4, 0.229, 23.2, 0.46, 4.7], "60 to 80": [13.3, 0.175, 18.8, 0.48, 6.2], "80 to 100": [11.3, 0.125, 11.3, 0.43, 8.0], "100 to 120": [7.2, 0.075, 4.3, 0.31, 8.5], "120 to 140": [6.2, 0.06, 3.0, 0.22, 10.7], "140 to 160": [7.0, 0.048, 2.6, 0.22, 11.8], "160 to 180": [6.8, 0.038, 2.0, 0.19, 8.4], "180 to 200": [5.6, 0.027, 1.1, 0.13, 8.9], "200 to 220": [5.5, 0.024, 1.0, 0.12, 7.8], "220 to 240": [5.4, 0.021, 0.8, 0.1, 7.8], "240 to 260": [4.0, 0.013, 0.4, 0.08, 6.5], "260 to 280": [3.2, 0.008, 0.2, 0.06, 3.8], "280 to 300": [1.4, 0.005, 0.0, 0.05, 2.7], "300 to 320": [0.2, 0.0, 0.0, 0.03, 0.2]}}, "dielectric_response": {"method": "Perturbation theory in r²SCAN+rVV10 by our DFT code, on one shifted k-point, with the ions' part from the harmonic modes at Γ. One soft mode can dominate that part in a cell, so these are medians over cells 1, 3, 4, 5 and 6.", "known_error": "These weren't checked against measurements, and defect levels in a quenched cell's gap can inflate them. In 99 chalcogenide cells the electronic constant was a median 6% above that of a method in VASP, and the static one 9%. In cells 1, 3, 4, 5 and 6, the program warned that the k-points may be too few for this response.", "electronic_dielectric_constant": 14.8, "static_dielectric_constant": 30.7, "mean_born_charges_e": {"Ge": 2.33, "Se": -2.07, "Te": -1.68}}, "notes_on_the_results": {"remarks": ["2 of the 6 melts showed Bragg peaks at first, and ended amorphous only when cooled again, faster."]}, "run_times": ["r²SCAN+rVV10 relaxation, perturbation theory with a field and Allen–Feldman sums in our DFT code, 5 runs (100 atoms): 989 to 1,134 s each on 16 vCPUs (AMD EPYC).", "r²SCAN+rVV10 relaxation, perturbation theory and Allen–Feldman sums in our DFT code (100 atoms): 787 s on 16 vCPUs (AMD EPYC)."]}